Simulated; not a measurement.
{"formula": "Ga2S3", "space_group": "Cc", "property": "the optical frequencies, with the atoms that move in each", "method": {"name": "lattice dynamics at Γ, starting from the crystal as relaxed in revTPSS", "program": "VASP 6.6.1", "run_in": "revTPSS", "as_run": ["VASP calculated the vibrations at Γ from displacements in revTPSS, for the relaxed crystal."], "in_general": "The harmonic frequencies at the zone centre of the primitive cell are calculated in the ground state's own method and magnetic order, for a metal or an insulator. They leave out the longitudinal shift, anharmonicity and the rest of the zone, so they can't show that a crystal is stable. Against 15 or more crystals' measurements, r²SCAN's and HSE06's highest frequency was typically 2 or 3% off, more if soft. Our DFT code gives the force constants, or VASP the forces on displaced atoms, from which our own scripts take them. The scripts impose the crystal's symmetry and the acoustic sum rule, and find the modes."}, "notes": ["VASP calculated the vibrations at Γ from displacements in revTPSS, for the relaxed crystal."], "values": {"lowest_optical_vibration_at_Γ_in_cm⁻¹": 67, "highest_vibration_at_Γ_without_the_longitudinal_shift_in_cm⁻¹": 392}, "structure": {"cell": {"a": 11.267, "b": 6.47, "c": 7.06, "beta": 121.02}, "sites": [["Ga", "4a", 0, 0.0652, 0], ["Ga", "4a", 0.1587, 0.4024, 0.4896], ["S", "4a", 0.0277, 0.4137, 0.1057], ["S", "4a", 0.2037, 0.0885, 0.6349], ["S", "4a", 0.3619, 0.4084, 0.115]], "relaxed_in": "revTPSS", "starting_structure": "a measured one from the Crystallography Open Database"}, "notes_on_the_results": {"notes": ["Optical vibrations at Γ in cm⁻¹, each with the element that has the largest share of its kinetic energy: 67 (53% Ga), 76 (65% Ga), 78 (64% S), 91 (69% Ga), 106 (77% Ga), 107 (60% S), 134 (57% Ga), 136 (67% Ga), 138 (53% Ga), 149 (64% Ga), 164 (54% S), 221 (87% S), 257 (56% Ga), 269 (55% S), 278 (55% S), 292 (71% S), 307 (80% S), 312 (83% S), 315 (82% S), 317 (81% S), 334 (88% S), 334 (95% S), 335 (95% S), 376 (68% S), 377 (64% S), 392 (78% S), 392 (78% S). In a polar crystal these are the transverse frequencies.", "Each element's frequency in cm⁻¹, if one of its atoms moved in every primitive cell, all in step, with the other atoms held, as a root mean square over sites and directions: Ga 201 and S 273. The root mean square of all the frequencies at Γ, with the three acoustic ones as zero, is 246 cm⁻¹."]}, "run_times": {"this_calculation": ["VASP, revTPSS forces in one displaced cell for Γ phonons, 30 runs (10 atoms, 72 k-points): 79 s to 2.9 min each on 16 vCPUs, summing to 55 min."]}}